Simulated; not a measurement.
{"formula": "Ba3In2Se6", "space_group": "C2/c", "property": "spin–orbit splittings at the band edges", "method": {"name": "r²SCAN with spin–orbit coupling", "program": "dft", "known_error": "In our tests on 11 semiconductors with no atom heavier than tellurium, r²SCAN's split-off energies were typically 5% under the measured ones (in Carrier and Wei, arXiv:cond-mat/0403409), while its gaps are usually too narrow, and its spin splittings have had only one test against measurement (Sakano et al., arXiv:1205.3005)."}, "notes": ["The bands, and so the gap, were made self-consistent with spin–orbit coupling, with no atom moved.", "The crystal has an inversion, which with time reversal keeps every level twofold, so no band's spins are split.", "The remaining notes are on the crystal's structure and ground state.", "The gap in r²SCAN+rVV10 is typically 20 to 30% too narrow, by our tests."], "caution": "Some of these results are doubtful; see the notes after them.", "values": {"r²SCAN_gap_without_the_coupling_eV": 2.4, "r²SCAN_gap_with_the_coupling_eV": 2.31, "valence_top_at": "Γ", "conduction_bottom_at": "Γ", "valence_spin_splitting_meV": 0, "valence_spin_splitting_coefficient_α_eV_Å": 0, "conduction_spin_splitting_meV": 0, "conduction_spin_splitting_coefficient_α_eV_Å": 0}, "structure": {"cell": {"a": 9.678, "b": 15.28, "c": 9.442, "beta": 90.11}, "sites": [["Ba", "4e", 0, 0.0408, 0.25], ["Ba", "8f", 0.0881, 0.3614, 0.0064], ["In", "8f", 0.18, 0.1597, 0.5868], ["Se", "8f", 0.0781, 0.1382, 0.9531], ["Se", "8f", 0.1697, 0.462, 0.3181], ["Se", "8f", 0.2199, 0.3172, 0.6776]], "relaxed_in": "r²SCAN+rVV10", "starting_structure": "a guess, made by putting other elements into a known structure and scaling its cell"}, "ground_state": {"method": "r²SCAN+rVV10", "program": "dft", "energy_above_hull_meV_per_atom": 36, "magnetic_order": "none"}, "notes_on_the_results": {"notes": ["Without the coupling, the valence edge at Γ has three levels within 234 meV. With it, the second pair of levels there lies 154 meV lower than the first, and the third 316 meV lower. The closest fit to one threefold level has a split-off energy of 179 meV. That doesn't count as a value, since without the coupling another level lies only 31 meV beyond them, and may be among those pairs.", "Without the coupling, the conduction edge isn't a threefold level that lies clear of the other bands, so it gets no split-off energy."]}, "run_times": {"this_property": ["r²SCAN single point (22 atoms, 16 k-points): 21 s on 4 vCPUs (AMD EPYC).", "r²SCAN single point (22 atoms, 63 k-points): 13 s on 16 vCPUs (AMD EPYC).", "r²SCAN single point with band energies (22 atoms, 16 k-points, bands at 51 k-points): 26 s on 16 vCPUs (AMD EPYC).", "r²SCAN single point with band energies (22 atoms, 16 k-points, bands at 5 k-points): 27 s on 4 vCPUs (AMD EPYC).", "r²SCAN+SOC single point with band energies (22 atoms, 16 k-points, with a search for the band edges over many further k-points): 37 s on 16 vCPUs (AMD EPYC).", "Together these used 23 vCPU-minutes."]}}